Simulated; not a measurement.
{"property": "XPS core-level shifts at a defect", "host": "zinc-blende AlAs", "formula": "AlAs", "space_group": "F-43m", "defect": "a vacancy of As", "symbol": "v_As(-1)", "charge": -1, "series": ["Core-level shifts of the host's atoms around native defects in zinc-blende AlAs"], "method": "Every value is calculated by DFT, and not measured, in the plane-wave PAW program VASP 6.6.1. The cell has 216 sites, on a lattice from r²SCAN in our DFT code, with one mean-value k-point, a cutoff of 320 eV and the PAW files Al_GW and As_GW. The start is the lowest state of this charge in an earlier search of many sites, shapes and spins, in r²SCAN and HSE06. Its relaxation is in the meta-GGA r²SCAN, as a closed shell. That state's bonds, charges and core levels are used to choose at most three atoms, within 5.5 Å of the defect. On that structure, r²SCAN, the screened hybrid HSE06 and the GGA PBEsol give each one's binding energy as the difference of two total energies (ΔSCF), without and with a whole core hole. Its electron leaves the cell, the valence electrons relax, and the atoms and the other core electrons are held. The hole has no spin, and there is no spin–orbit coupling. Such an energy holds a constant of the PAW file, so only its shift is given, from a reference in the same supercell. Our own code aligns each cell with the perfect one by its far atoms' core levels, and takes out the potential of a charged defect's images, as Kumagai and Oba's point charges (Phys. Rev. B 89, 195205) in the crystal's calculated static permittivity. Bader charges are from critic2, with the smooth valence density summed in the whole density's basins, so they can differ from all-electron ones. The warm-ups start from neutral atoms' density, which in a charged cell draws a harmless warning from VASP's mixer (BRMIX).", "definitions": "A positive shift is to a higher binding energy. It's that between two peaks of one sample, with one Fermi level, in the limit of few defects. A defect that moves the Fermi level also moves all the peaks together, which isn't counted. A charged defect's own potential is counted, with no screening by free carriers or by a nearby defect of the other sign. The initial-state part is from the Kohn–Sham core level in the ground state, and the screening part is the rest, which is negative where the electrons screen the hole better than at the reference. The final state is the one that an SCF with a closed shell reached, and there are no satellites, widths or intensities. Few atoms lie beside a dilute defect, so a shift doesn't show that its peak could be seen. A small v is a vacancy.", "lab_check": "This method missed its lab check, whose mark was a mean miss of 25%. On 36 shifts of a host's atom with one or two known bonds changed, r²SCAN's mean miss was 0.63 eV, or 56% of the measured shifts' mean size (59% in HSE06 and 52% in PBEsol). Of the 34 that were measured at 0.3 eV or more, it gave 33 the right sign and 1 almost no shift, but it gave the smaller shift of Si–H in silicon the wrong sign. All are lines of O, C, Si, Ge or As, so no metal's line was checked, and none was measured at a lone defect in a bulk crystal. They are of the same bond at a surface, at an interface or in a film, where its strain, screening and charge differ. Our shift was too large in 13 of the 14 where our defect was charged (mostly O–H), and too small in 15 of the 22 where it was neutral. On 6 shifts between two forms of a guest, mostly in heavily doped or implanted samples, r²SCAN's mean miss was 2.55 eV (89%), with every sign right. Most of that miss is from two shifts in SiO₂ between forms of opposite charge, which it made about 2.5 times too large.", "known_error": "In our tests in r²SCAN, a cell about twice as large moved 35 shifts at 16 charged defects by a mean 0.02 eV (1.5% of their mean size) and at most 0.08, and 12 shifts at 6 neutral ones by a mean 0.04 eV (6%) and at most 0.15, at a deep defect in silicon. A cutoff of 600 eV with harder PAW files for the light elements moved 20 shifts by a mean 0.01 eV (0.7%). Like atoms' core levels in the perfect cells differ by up to 0.04 eV, and mostly by under 0.01, so a shift of under 0.1 eV means little. Searching 61 defects again, with three times the random moves, found a lower state at 7 of their 183 stable charges (4%).", "notes": ["Any electrons in the empty site are counted in its neighbours' Bader charges, and can be shared out unevenly among like atoms, so only their sum is reliable.", "With one k-point, atoms that should be alike beside a deep defect in silicon can differ in their places and shifts, and the most shifted of them is the one given. This host has shown the same error.", "In our tests on a few gas molecules, the frozen core of this PAW file for Al put two Al 2p shifts a mean 0.15 eV (12%) off all-electron ΔSCF's in PySCF.", "This PAW file for As freezes the shallow 3d shell that holds the hole, which can put its shifts off, above all beside O or F. "], "lines": [{"line": "Al 2p", "atom": "Al4", "which": "the Al whose bonds the defect changes most, or one of several such, which is on or near a site of its own, 2.1 Å from the nearest part of the defect", "neighbours_in_r²SCAN": "3 As at 2.48 to 2.68 Å and 1 Al at 2.86 Å", "Bader_charge_in_r²SCAN_e": 1.31, "against": "the line of Al in the perfect crystal", "shift_eV": {"r²SCAN": -0.52, "HSE06": -0.46, "PBEsol": -0.44}, "agreement_between_methods": "The three methods agree on the sign. They span 0.08 eV, or 17% of their mean size.", "parts_in_r²SCAN_eV": {"initial_state": -0.26, "screening": -0.26}, "alignment_and_images_included_in_r²SCAN_eV": -0.26, "reference_sites_in_r²SCAN": [{"neighbours": "4 As at 2.46 Å", "Bader_charge_e": 1.99}]}, {"line": "As 3d", "atom": "As16", "which": "of the As at and around the defect, the one with the largest initial-state shift, which is on or near a site of its own, 4.0 Å from the nearest part of the defect", "neighbours_in_r²SCAN": "4 Al at 2.44 to 2.48 Å", "Bader_charge_in_r²SCAN_e": -1.99, "against": "the line of As in the perfect crystal", "shift_eV": {"r²SCAN": -0.44, "HSE06": -0.44, "PBEsol": -0.42}, "agreement_between_methods": "The three methods agree on the sign. They span 0.02 eV, or 5% of their mean size.", "parts_in_r²SCAN_eV": {"initial_state": -0.38, "screening": -0.06}, "alignment_and_images_included_in_r²SCAN_eV": -0.26, "reference_sites_in_r²SCAN": [{"neighbours": "4 Al at 2.46 Å", "Bader_charge_e": -1.99}]}], "structure_in_r²SCAN": {"shape": "A 4-fold site of As is empty. Of the host's other atoms, these have drawn together: Al–Al from 4.02 to 2.86 Å and Al–Al from 4.02 to 2.86 Å.", "largest_force_eV_per_Å": 0.03, "nearest_and_most_shifted_atoms": {"columns": "atom, x, y and z (Å from the defect's middle), Bader charge (e), and initial-state shift (eV; Al 2p and As 3d) from its own site in the perfect crystal, or for one of the defect's own atoms from its reference", "rows": ["Al1 1.524 1.004 -1.004 +1.32 -0.21", "Al2 -1.524 -1.006 -1.017 +1.31 -0.24", "Al3 -1.523 1.019 1.007 +1.31 -0.24", "Al4 1.531 -1.016 1.017 +1.31 -0.26", "As5 0.090 2.612 -2.611 -1.91 -0.21", "As6 -0.086 2.614 2.613 -1.91 -0.20", "As7 -0.089 -2.613 -2.615 -1.91 -0.19", "As8 0.089 -2.614 2.615 -1.92 -0.20", "As9 -2.880 -2.811 0.016 -1.99 -0.37", "As10 -2.880 -0.015 2.812 -1.99 -0.37", "As11 2.882 -0.020 -2.814 -1.99 -0.37", "As12 2.884 2.814 0.021 -1.99 -0.37", "As13 -2.887 0.017 -2.819 -1.99 -0.38", "As14 -2.886 2.821 -0.016 -1.99 -0.38", "As15 2.888 -2.820 -0.017 -1.99 -0.38", "As16 2.889 0.019 2.820 -1.99 -0.38", "Al17 -4.318 -1.453 1.454 +1.99 -0.39", "Al18 -4.318 1.454 -1.453 +1.99 -0.39", "Al19 4.320 1.453 1.456 +1.99 -0.39", "Al20 4.320 -1.456 -1.453 +1.99 -0.39"]}, "primitive_cell_Å": ["2.8394 -2.8394 0.0000", "-2.8394 0.0000 -2.8393", "2.8394 2.8394 0.0000"], "supercell_matrix": [[-3, -6, -3], [-3, 0, 3], [-3, 0, -3]], "nearest_image_Å": 17}, "run_times": ["r²SCAN relaxation in VASP, with core levels and a triplet's single point (215 atoms): 1,797 s on 16 vCPUs (Intel Xeon).", "r²SCAN relaxation of the perfect cell in VASP, with core levels (216 atoms): 472 s on 16 vCPUs (AMD EPYC).", "r²SCAN single point in VASP, and its Bader charges in critic2, 2 runs (215 to 216 atoms): 317 to 341 s each on 16 vCPUs (AMD EPYC).", "r²SCAN single points without a core hole and with each, in VASP, from a semilocal warm-up, 3 runs (215 to 216 atoms): 641 to 971 s each on 16 vCPUs (AMD EPYC).", "HSE06 single point without a core hole, in VASP, from a semilocal warm-up, 2 runs (215 to 216 atoms): 947 to 1,405 s each on 16 vCPUs (AMD EPYC).", "HSE06 single point with a core hole, in VASP, from a semilocal warm-up, 4 runs (215 to 216 atoms): 1,041 to 1,848 s each on 16 vCPUs (AMD EPYC).", "PBEsol single points without a core hole and with each, in VASP, from a semilocal warm-up, 3 runs (215 to 216 atoms): 235 to 499 s each on 16 vCPUs (AMD EPYC).", "PBEsol single point without a core hole, in VASP, from a semilocal warm-up (216 atoms): 310 s on 16 vCPUs (AMD EPYC)."]}